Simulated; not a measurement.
{"formula": "ScNiPdSi3", "space_group": "I4/mmm", "property": "relaxed structure and formation energy", "method": {"name": "r²SCAN", "program": "dft", "known_error": "On alloys and other crystals with few anions or none in our tests, it missed measured formation enthalpies by 0.05 eV per atom and volumes by 1.5% on average. Its competing phases and elements may have used any of our builds. Put on one zero, their energies agreed within 0.13 meV per atom in nine of ten, but about one magnetic run in fifty ended in another state."}, "notes": ["A learned potential took the relaxation's first steps, and DFT finished it. No distortion of lower symmetry was looked for, except any that an order of spins or orbitals brings, so the crystal may be unstable against one.", "The hull is built from a list of measured and predicted phases of these elements, in the same method. Most of those were relaxed by a learned potential and then loosely by DFT, which in a few left the potential's cell as it was.", "In our tests the cohesive energies of 22 transition metals missed by 0.4 eV per atom on average, and a compound carries its elements' errors in proportion.", "The states at the Fermi level are averaged over about 0.1 eV.", "A label such as Si1 counts that element's sites, in the structure's order.", "Our list of phases has no other structure of this formula, so none was compared."], "structure": {"cell": {"a": 3.853, "c": 24.167}, "sites": [["Sc", "4e", 0, 0, 0.1442], ["Ni", "4e", 0, 0, 0.4042], ["Pd", "4d", 0, 0.5, 0.25], ["Si", "4e", 0, 0, 0.3131], ["Si", "8g", 0, 0.5, 0.0488]], "relaxed_in": "r²SCAN", "before_relaxation": {"source": "a calculated one, made by putting other elements into a structure from the Materials Project or the Crystallography Open Database and relaxing it with the learned potential PET-OMat", "space_group": "I4/mmm", "cell": {"a": 3.882, "c": 24.22}, "sites": [["Sc", "4e", 0, 0, 0.1424], ["Ni", "4e", 0, 0, 0.4035], ["Pd", "4d", 0, 0.5, 0.25], ["Si", "4e", 0, 0, 0.3122], ["Si", "8g", 0, 0.5, 0.0487]]}}, "values": {"formation_energy_eV_per_atom": -0.699, "energy_above_hull_meV_per_atom": 3, "cohesive_energy_eV_per_atom": 5.16, "band_gap_eV": 0.0, "states_at_fermi_level_per_eV_per_atom": 0.41, "unenhanced_sommerfeld_coefficient_mJ_per_K2_per_mol_of_atoms": 0.98, "density_g_per_cm3": 5.45, "volume_Å3_per_atom": 14.95, "magnetic_order": "none", "dimensions_of_bonding": 3, "is_polar": false, "nearest_neighbours_Å": {"Ni–Si": 2.2, "Pd–Si": 2.46, "Sc–Si": 2.91}, "neighbours": {"Sc": "8 Si (4 at 2.91 and 4 at 3.00 Å), 4 Ni at 2.96 Å and 4 Pd at 3.20 Å", "Ni": "5 Si (1 at 2.20 and 4 at 2.24 Å) and 4 Sc at 2.96 Å", "Pd": "4 Si at 2.46 Å, 4 Pd at 2.72 Å and 4 Sc at 3.20 Å [distorted cuboctahedron]", "Si1": "1 Ni at 2.20 Å, 4 Pd at 2.46 Å and 4 Sc at 2.91 Å", "Si2": "2 Ni at 2.24 Å, 1 Si at 2.36 Å and 2 Sc at 3.00 Å [4 more Si at 2.72 Å]"}, "shortest_distances_of_other_pairs_Å": {"Sc–Sc": 3.85, "Ni–Ni": 3.85}, "lowest_mixture_of_other_formulas": [{"formula": "ScPd2Si2", "space_group": "I4/mmm", "share_of_atoms": 0.298, "formation_energy_eV_per_atom": -0.845, "structure_is_by_analogy": true}, {"formula": "NiSi2", "space_group": "Fm-3m", "share_of_atoms": 0.286, "formation_energy_eV_per_atom": -0.351, "structure_is_from": "the Materials Project"}, {"formula": "Sc2Ni3Si5", "space_group": "Ibam", "share_of_atoms": 0.238, "formation_energy_eV_per_atom": -0.729, "structure_is_by_analogy": true}, {"formula": "Sc5Pd4Si6", "space_group": "Immm", "share_of_atoms": 0.179, "formation_energy_eV_per_atom": -0.992}], "energy_above_that_mixture_meV_per_atom": 3}, "notes_on_the_results": {"notes": ["The formation energy is relative to hcp Sc (ferromagnetic in r²SCAN, unlike the real metal; the moments lower that metal by about 40 meV per Sc atom), ferromagnetic fcc Ni, fcc Pd (ferromagnetic in r²SCAN, unlike the real metal; the moments lower that metal by about 10 meV per Pd atom) and diamond Si.", "No lower state came from starting with parallel or opposed spins."]}, "run_times": {"relaxation_and_ground_state": ["r²SCAN single point, 11 runs: from 5 s (12 atoms, 200 k-points, light settings) to 43 s (24 atoms, 100 k-points, spin-polarised, light settings) on 4 vCPUs, summing to 3.1 min.", "r²SCAN relaxation (12 atoms, 200 k-points, 6 steps): 19 s on 4 vCPUs (AMD EPYC).", "r²SCAN single point with band energies (12 atoms, 256 k-points, bands at 119 k-points): 13 s on 4 vCPUs (AMD EPYC 9R45).", "Together these used 15 vCPU-minutes."]}}